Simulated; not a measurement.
{"formula": "SrCaMgSbAs", "space_group": "Cmc2_1", "property": "lattice thermal conductivity", "of": {"temperature_K": 600}, "method": {"name": "the phonons' Boltzmann equation with three-phonon, four-phonon and isotope scattering, and wave-like tunnelling between branches, on forces from r²SCAN+rVV10", "program": "The DFT code, phono3py 4.13 and FourPhonon 1.3, with our own scripts for the force constants", "known_error": "In our test of r²SCAN near 300 K on 44 crystals that are bonded in three dimensions, it lay typically 13% above single crystals' measured values and 50% above polycrystals', and one in ten was off by a factor of 2."}, "notes": ["The crystal is taken as perfectly ordered, and any mixing of its elements on one kind of site, as in a solid solution, would usually lower the conductivity, and greatly if their masses differ widely.", "The conductivity is a mean over directions, for the perfect lattice as it is at 0 K, whether or not that survives to this temperature.", "The force constants were fitted to the forces in 142 randomly displaced supercells, with Born charges found by perturbation theory with r²SCAN.", "The strongest bonds set the cubic forces' share, which says little of a loosely held atom.", "The carriers' medians are weighted by the heat that each mode carries, and that of the free path needn't be the product of the other two. These medians follow whichever modes still carry the heat, so more scattering can raise them.", "Branches are counted from the lowest at each wavevector.", "The phonons' mesh has 810 wavevectors, and a listed mode's share of the heat is that of all its equivalent wavevectors together. The modes nearest Γ also stand for the longer waves that the mesh misses, so their shares, and those of the lowest frequencies, depend on the mesh.", "Tunnelling between branches is in the conductivity, and is left out of the shares of the heat and of the medians.", "Wavevectors q are in the reciprocal axes of the conventional cell. After ≡ comes the shortest equivalent one.", "The values leave out spin–orbit coupling.", "The remaining notes are on the crystal's structure and ground state.", "Without spin–orbit coupling, a narrow gap in r²SCAN+rVV10 of a compound of Sb, Te, Hg or Tl can be too wide as well as too narrow."], "structure": {"cell": {"a": 4.539, "b": 17.746, "c": 7.073}, "sites": [["Sr", "4a", 0, 0.1913, 0], ["Ca", "4a", 0, 0.0207, 0.2808], ["Mg", "4a", 0, 0.4074, 0.1216], ["Sb", "4a", 0, 0.1713, 0.5107], ["As", "4a", 0, 0.4444, 0.4954]], "relaxed_in": "r²SCAN+rVV10", "starting_structure": "a calculated one from the Open Quantum Materials Database"}, "values": {"conductivity_W_per_m_K": 1.2, "conductivity_by_axis_W_per_m_K": {"a": 1.4, "b": 0.98, "c": 1.1}, "isotopically_pure_conductivity_W_per_m_K": 1.2, "conductivity_in_100_nm_grains_W_per_m_K": 0.94, "conductivity_by_axis_within_one_100_nm_grain_W_per_m_K": {"a": 1.1, "b": 0.76, "c": 0.92}, "frequency_below_which_heat_is_carried_in_100_nm_grains_cm-1": {"50%": 50, "90%": 129}, "percent_of_heat_by_the_lowest_three_branches_in_100_nm_grains": 67, "lattice_thermal_diffusivity_mm2_per_s": 0.8, "isochoric_heat_capacity_MJ_per_m3_K": 1.44, "heat_carriers": {"median_free_path_nm": 14, "median_speed_km_per_s": 2.3, "median_lifetime_ps": 5.3, "percent_of_heat_capacity_that_carries_half_the_heat": 0.94}, "frequency_below_which_heat_is_carried_cm-1": {"50%": 42, "90%": 117}, "percent_of_heat_by_frequency_cm-1": {"0 to 20": 14, "20 to 40": 31, "40 to 60": 24, "60 to 80": 13, "80 to 100": 4, "100 to 120": 5, "120 to 140": 2, "140 to 160": 1, "160 to 180": 1, "over 180": 4}, "percent_of_heat_by_branch": {"1": 28, "2": 20, "3": 25, "4": 4, "5": 4, "6": 2, "7 to 30": 17}, "modes_that_carry_the_most_heat": [{"branch": 3, "at": "q = (1/15, 0, 0)", "equivalent_wavevectors": 2, "frequency_cm-1": 24, "speed_km_per_s": 4.7, "lifetime_ps": 25, "percent_of_heat": 3.1}, {"branch": 1, "at": "q = (0, 0, 1/9)", "equivalent_wavevectors": 2, "frequency_cm-1": 13, "speed_km_per_s": 2.5, "lifetime_ps": 73, "percent_of_heat": 2.9}, {"branch": 3, "at": "q = (0, 1/3, 1/9)", "equivalent_wavevectors": 4, "frequency_cm-1": 34, "speed_km_per_s": 4.0, "lifetime_ps": 15, "percent_of_heat": 2.9}, {"branch": 1, "at": "q = (0, 1/3, 0)", "equivalent_wavevectors": 2, "frequency_cm-1": 16, "speed_km_per_s": 2.4, "lifetime_ps": 61, "percent_of_heat": 2.8}, {"branch": 3, "at": "q = (1/15, 0, 1/9)", "equivalent_wavevectors": 4, "frequency_cm-1": 32, "speed_km_per_s": 4.3, "lifetime_ps": 11, "percent_of_heat": 2.1}, {"branch": 3, "at": "q = (1/15, 1/3, 1/9)", "equivalent_wavevectors": 8, "frequency_cm-1": 42, "speed_km_per_s": 4.2, "lifetime_ps": 5.7, "percent_of_heat": 2.1}, {"branch": 3, "at": "q = (0, 1/3, 0)", "equivalent_wavevectors": 2, "frequency_cm-1": 28, "speed_km_per_s": 4.3, "lifetime_ps": 14, "percent_of_heat": 2.1}, {"branch": 1, "at": "q = (1/15, 1/3, 0)", "equivalent_wavevectors": 4, "frequency_cm-1": 20, "speed_km_per_s": 2.5, "lifetime_ps": 27, "percent_of_heat": 2.0}], "heat_capacity_weighted_anharmonic_linewidth_percent_of_frequency": 3.4, "cubic_forces_at_classical_thermal_displacements_percent_of_harmonic": 25, "four_phonon_percent_of_heat_carrying_phonons_scattering": 14, "tunnelling_percent_of_conductivity": 12}, "ground_state": {"method": "r²SCAN+rVV10", "program": "dft", "energy_above_hull_meV_per_atom": 0, "magnetic_order": "none"}, "notes_on_the_results": {"notes": ["The conductivity would be 19% higher without four-phonon scattering, and 1% lower in the relaxation-time approximation.", "Our own correction for the longest sound waves, which phono3py's mesh samples poorly, gives 12% of the conductivity.", "The grains' walls are taken to scatter every phonon. The conductivity in grains includes 0.14 W/(m K) of tunnelling, which was calculated again with the walls' scattering added to the modes' widths. The values by axis within one grain include tunnelling.", "Tunnelling isn't calculated again for the mean values without four-phonon scattering and with one isotope of each element, but is held at 0.14 W/(m K).", "By the fitted force constants, the lowest optical mode at Γ is 71 cm⁻¹, moving the atoms mostly along c, with 67% of its kinetic energy on Sb and 29% on Sr; and the lowest mode of the waves that double the cell, at the zone-boundary point q = (1, 0, 0) ≡ (0, 1, 0), is 38 cm⁻¹, moving the atoms mostly along c, with 35% of its kinetic energy on Sb, 28% on As, 15% on Ca and 13% on Sr. Under 40 cm⁻¹ the fit can be off by tens of cm⁻¹, and can hide a weak instability. A mode can be low because its atoms are heavy, so these shares needn't show which atom is held most loosely.", "A separate calculation of its harmonic spectrum, by frozen waves, found no imaginary mode at its own wavevectors."]}, "run_times": {"this_property": ["Drawing of randomly displaced supercells: 1 s on 4 vCPUs (Intel Xeon).", "r²SCAN+rVV10 single point, 146 runs: from 8 s (30 atoms, 2×2×2 k-mesh) to 27 s (50 atoms, 12 k-points) on 16 vCPUs, summing to 32 min.", "r²SCAN DFPT permittivity and Born charges with their ground state (10 atoms, 120 k-points, 360-point k-mesh for the density and further k-points of its own for the field's response): 71 s on 16 vCPUs (AMD EPYC).", "phono3py and FourPhonon, phonon Boltzmann transport with three-phonon scattering and randomly sampled four-phonon processes, after a fit of force constants to given forces (10 atoms, 810 three-phonon q-points): 3.0 min on 16 vCPUs (Intel Xeon).", "Together these used 9.6 vCPU-hours."]}}